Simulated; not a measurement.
{"formula": "Y4PtSe3", "space_group": "Cmmm", "property": "optical response and colour of a metal", "method": {"name": "r²SCAN", "program": "dft", "known_error": "In our tests on 21 metals, its reflectance near 633 nm missed the measured one by 4 percentage points in the median, but by 19 to 28 in copper, TiN and AuAl₂, and in an earlier test by 38 in VN."}, "notes": ["The spectrum is that of independent particles, without local fields or spin–orbit coupling. The free electrons' damping isn't calculated, but taken as 0.1 eV. The transitions between bands are smeared by 0.1 eV, and their lifetimes, which would smooth peaks and dips, are left out.", "A reflectance is a flat surface's at normal incidence, and the colour is that of its mirror reflection in daylight. They and ε are means over polarisations. The film is free-standing and has that mean ε, and the sunlight is AM1.5G. The sphere is far smaller than the wavelength, and a value for a range is a mean over photon energy. The dip is the lowest clear local minimum from 390 to 750 nm, and its place is only rough.", "The lowest plasmon is taken as the first energy at which ε₁ rises through zero with an ε₂ under 2, or under 5 if that zero is sharp. The strongest peak of energy loss can lie far higher. Over 8 eV ε₁ often grazes zero, so the plasmon can be many eV wide, and another zero could have counted. Its energy hasn't been tested against measurement."], "structure": {"cell": {"a": 8.316, "b": 11.694, "c": 4.024}, "sites": [["Y", "4g", 0.2689, 0, 0], ["Y", "4j", 0, 0.2559, 0.5], ["Pt", "2c", 0.5, 0, 0.5], ["Se", "2d", 0, 0, 0.5], ["Se", "4e", 0.25, 0.25, 0]], "relaxed_in": "r²SCAN", "starting_structure": "a calculated one from the Alexandria database"}, "values": {"unscreened_plasma_energy_of_free_electrons_eV": 2.72, "least_unscreened_plasma_energy_over_polarisations_eV": 2.47, "polarisation_of_plasmon_and_onset": "along a", "lowest_plasmon_eV": 15.61, "interband_onset_eV": null, "reflectance_percent": {"450 nm": 26, "550 nm": 28, "633 nm": 23, "650 nm": 24}, "permittivity_at_633_nm": {"ε1": 3.6, "ε2": 4.1}, "dip_in_reflectance": {"wavelength_nm": 410, "reflectance_percent": 21}, "interband_ε2": {"0.5 eV": 47, "0.75 eV": 29, "1 eV": 14, "1.25 eV": 8.2, "1.5 eV": 5.8, "2 eV": 4.3, "3 eV": 4.1, "5 eV": 7.5}, "colour_CIELAB": {"L*": 59, "a*": -5, "b*": 2, "C*": 6}, "sunlight_absorbed_by_an_opaque_piece_percent": 58, "daylight_through_a_10_nm_film_percent": 56, "width_of_hyperbolic_range_eV": 0.0, "absorption_of_a_small_sphere_in_water_um2_per_um3": {"400 to 700 nm": 18, "700 to 1350 nm": 16}, "mean_interband_ε2_from_800_to_2500_nm": 19}, "ground_state": {"method": "r²SCAN", "program": "dft", "energy_above_hull_meV_per_atom": 29, "magnetic_order": "none"}, "notes_on_the_results": {"notes": ["The free electrons' plasma energy is 2.72 eV (3.1 along a, 2.5 along b and 2.6 along c). The plasmon is given for light polarised along a, where the crystal conducts best. That polarisation's ε₁ first rises through zero at 1.63 eV, but with an ε₂ of 4.0 that is too damped to count as a plasmon. With such a loss a zero counts only if its width is under a fifth of its energy, and this one's width is 0.66 eV. The lowest zero that is sharp, or has little loss, is the plasmon at 15.61 eV. By axis, the lowest plasmons are: none under 8 eV (a zero at 1.63 eV is too damped) along a, none under 8 eV (a zero at 1.32 eV is too damped) along b and 1.92 eV along c.", "Up to 8 eV, the mean ε₂ of the transitions between bands has local peaks of 6.5 at 2.3 eV, 8.2 at 4.0 eV and 8.9 at 5.7 eV. For light polarised along a, the ε₂ of the transitions between bands is already over 1 at 0.3 eV, the lowest energy that is looked at, so no onset is given. A clear window, in which it stays under 1 just above the plasmon, is looked for only where the plasmon lies under 5 eV.", "At 633 nm, depending on the polarisation, it reflects 21% along a, 26% along b and 21% along c, a contrast of 5 points.", "Between 0.5 and 5 eV, a small sphere of it in water absorbs with its most prominent peak at 1.76 eV, where its cross-section for each volume is 25 μm² per μm³ and ε is −2.8 + 4.1i for the polarisation that absorbs most. By 5 eV that cross-section has risen further, to 32. The sphere's plasmon needs ε₁ near −3.5 and a small ε₂.", "From 6.18 eV to 7.02 eV, ε₁ is negative for one polarisation and positive for another, and that is the widest of several such stretches. But to count as hyperbolic it has to be larger in size than ε₂ in both, and no such range is 0.05 eV wide. Within that stretch it comes nearest at 6.80 eV, where ε is −0.78 + 7.9i along a, 0.58 + 6.7i along b and −1.7 + 7.0i along c."]}, "run_times": {"this_property": ["r²SCAN single point with independent-particle optics (8 atoms, 324 k-points, 136 bands, k·p interpolation between the k-points): 94 s on 4 vCPUs (Intel Xeon)."]}}